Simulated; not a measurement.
{"film": "amorphous In–Ga–Zn oxide (In:Ga:Zn = 5:1:3)", "defect": "one H in an oxygen vacancy", "series": "Single H atoms in oxygen vacancies in amorphous In–Ga–Zn oxide (In:Ga:Zn = 5:1:3), from site to site", "method": "Plane-wave PAW DFT in our DFT code, at the one k-point (¼, ¼, ¼) and at the film's own fixed lattice. r²SCAN found the structures, with the middle of a smooth cutoff at 330 eV in the searches and then at 540 eV. HSE06, DD-PBE0 and HISS are single points at those structures, at 510 eV. DD-PBE0 has 1/ε∞ = 0.255 of exact exchange, by the film's calculated ε∞, and HISS is a double range-separated hybrid. An even number of electrons was relaxed without spin, and then tested for a lower magnetic state in r²SCAN, but in the hybrids only at saddles with a narrow gap. \"HSE06, relaxed\" is no single point, but has each structure converged again in HSE06. At each charge DFT relaxed starting structures about the site, and for a full shell that stayed there a learned potential proposed more. The lowest form at the site was taken, which needn't be the lowest in the cell. Where hops were searched, it then settled, step by step, into any lower minimum that it reaches with its electrons kept, either over less than 0.2 eV or, if that minimum is no hop away, by a way no higher than its lowest hop. Values are for the settled form unless they say otherwise. Only forms with the H on metal were searched, and a hydroxyl beside trapped electrons may lie lower. Further electrons count as the defect's if a metal within 4.2 Å of the H has a good share of them, so their trap may be a new bond beside it. Some starts at −1 moved metals or an O by 1 to 3 Å to make room for one, and how fast such a form arises is unknown. The learned potential followed up only the first round of those starts, and only where that gave a new or lower form. A formation energy has the Fermi level at the conduction edge, counts O from ½O₂ and H from ½H₂ at rest, and has Kumagai and Oba's correction for a charge's images. A level (q/q′) is the Fermi level at which those charges tie. Levels are counted from the same method's conduction edge in the perfect cell, with its atoms at rest, so a negative one is in the gap and a positive one in the band. That edge is at Γ, from a 2×2×2 mesh. Electrons that spread over more than a quarter of the atoms are the band's, and give no value. Atoms' shares and charges, lengths and harmonic wavenumbers are r²SCAN's. A free energy adds the ideal gas and three modes for each atom that comes or goes, and no other change in the film's vibrations or edges. To see whether the glass itself had relaxed, each full shell's form was undone, with any missing O put back in the best of up to 25 holes. A form one hop away wasn't, and may include such a gain. It's the end of one of the lowest few hops, and others may end lower. In, Ga and Zn count as bonded to O within 2.65, 2.35 and 2.5 Å, and to H within 2.45, 2.2 and 2.25. A bond to O is broken or made if it passes that by 0.15 Å on both sides. Coordinates are in Å from the O, the vacant site, the H or the middle of two H.", "film's_making": "The film is modelled by 6 cubic, periodic and stoichiometric cells of 168 atoms, with no surface and no hydrogen of their own. A learned potential cooled each from a melt, at 10 K/ps from 1,900 to 700 K, at no pressure. 2 more of this film's cells were dropped for beginning to crystallise. r²SCAN relaxed the cells to zero pressure, though a cube keeps a shear stress of about 1 GPa, and aged them: it put a vacancy (neutral, and +2) or a proton at each O, or a hydride beside each metal atom, relaxed, undid that and relaxed again, and kept any form that was over 0.04 eV lower with no O–O or metal–metal bond. A wider search can still find lower ones. A sputtered or ALD film isn't made so, and its structure may differ.", "known_errors": "At 34 sites r²SCAN's search was repeated with twice the effort and another seed. Of their 60 forms, 49 kept their energy within 0.05 eV. Seven came out lower, by up to 0.4 eV (about 30% of r²SCAN's gap), and four higher, by up to 0.75. Forms in five compositions were relaxed again in cells eight times as large, in r²SCAN at the lower cutoff and with no new search. Some bare vacancies then gave their electrons to the band, and fell by 0.4 to 1.5 eV (30% of r²SCAN's gap or more), so the small cell can hold forms that a film wouldn't. They were all three neutral ones whose filled level lay within 0.3 eV of the conduction edge, three of 13 from there to 0.7, and seven of nine at +1 within 0.6, but none of 13 deeper forms. With electrons kept at the defect, 39 levels moved by 0.05 eV (root mean square; 4% of that gap), and 81 formation energies by 0.06, but 20 others, in which more than five atoms move over 0.5 Å, by 0.18 (15%). At the same structures, 16 r²SCAN levels differed in VASP by 0.04 eV, and 40 formation energies by 0.07 (root mean squares; 3 and 5% of the gap). From each method's conduction edge, 29 levels lay on average 0.57 eV higher in r²SCAN than in the RPA with G₀W₀'s edge, and 0.40 higher in HSE06 (19 and 14% of G₀W₀'s gap). DD-PBE0's and HISS's differed from the RPA's by 2 and 5% of it (root mean squares), though their gaps are 17% wider. Those tests were made before starts that rearrange the film were added at −1. With about twice the starts, that form's energy then stayed within 0.05 eV at 11 of 16 sites, fell at two, by up to 0.7 eV (about half of r²SCAN's gap), and rose at three, by up to 0.5. In cells eight times as large, 20 forms with two electrons trapped beside one H were relaxed again too. Five of the nine whose filled level lay over r²SCAN's conduction edge or within 0.3 eV of it gave them to the band, but none of 11 deeper ones. With their electrons kept, their levels moved by 0.05 eV (root mean square; 3% of r²SCAN's gap). ", "lab_check": "We found no measured thermodynamic level or formation energy of this defect in an amorphous film, so those and their trends with composition are unchecked. In crystalline ZnO, r²SCAN makes H on an O site a shallow donor, as is observed. Five of hydrogen's harmonic wavenumbers in crystalline ZnO and In₂O₃ were 5.3% from measured ones in r²SCAN (root mean square, with the stretches' anharmonicity taken out), which just misses our bar of 5%. This defect's two were 8% low and 5% high. HSE06's gap of amorphous InGaZnO₄ is 21% under measured ones, and DD-PBE0's and HISS's are 8 to 9% over.", "cell": {"atoms": "In40 Ga8 Zn24 O96", "side_Å": 13.02, "film's_density_g/cm³": 6.31}, "site": "cell 4, site 84 (In2Zn2), an O that was chosen at random, apart from its cell's others", "that_O_in_the_perfect_film": {"its_metals_(and_how_many_O_each_has)": "Zn at 1.91 Å (4 O), Zn at 1.98 Å (4 O), In at 2.29 Å (6 O), In at 2.50 Å (6 O)", "Bader_charge_e": -1.3, "electron's_potential_energy_over_the_mean_at_O_eV": 0.03, "atoms_within_3.5_Å_xyz": "O 0.00 0.00 0.00; Zn -1.84 -0.50 0.11; Zn 0.26 0.90 1.75; In 0.18 1.89 -1.28; In 2.38 -0.46 -0.61; Zn 0.54 -1.97 1.78; O 0.71 2.57 0.80; O -0.92 0.75 -2.70; O 2.13 1.33 -1.62; O -1.43 -1.83 1.95; O 2.00 -2.29 0.36; O 1.31 -0.40 2.81; O 1.46 -1.55 -2.32; Ga -0.13 -0.94 -3.06; O -1.26 0.94 2.95; O -3.29 0.83 0.35"}, "cell's_gap_eV": {"r²SCAN": 1.19, "HSE06": 2.26, "DD-PBE0": 3.0, "HISS": 3.17, "HSE06, relaxed": 2.32}, "calculated_static_permittivity_in_the_correction": 14.3, "charges": [{"charge": "+1", "starting_structures": "27", "hydrogen_is": "H on metal", "hydrogen": [{"nearest_O_Å": 2.725, "its_metals": "Zn at 1.64 Å (3 O), In at 2.33 Å (5 O)", "Bader_charge_e": -0.46}], "from_the_chosen_site_Å": 0.46, "film's_change": {"furthest_move": "Zn by 1.87 Å", "move_over_0.5_Å": "4 Zn and 2 O", "bonds_broken": "3 In–O and 5 Zn–O", "bonds_made": "1 In–O and 5 Zn–O"}, "atoms_within_3.5_Å_xyz": "H 0.00 0.00 0.00; Zn -0.19 0.84 1.40; In 2.18 -0.32 -0.74; Zn 0.13 -1.87 1.61; O 0.28 2.65 0.56; O 1.68 -2.14 0.23; In -0.05 2.28 -1.54; O 0.92 -0.31 2.64; O 1.89 1.56 -1.63; O 1.20 -1.39 -2.42; O -1.82 -1.86 1.85; O -0.86 1.06 -2.91; O -1.61 0.99 2.70; Ga -0.33 -0.68 -3.22; O 3.11 0.94 0.74", "H's_wavenumbers_cm⁻¹": [1475, 644, 602], "formation_energy_eV": {"r²SCAN": 2.24, "HSE06": 2.2, "DD-PBE0": 2.52, "HISS": 2.69, "HSE06, relaxed": 2.24}, "of_which_the_images'_correction_in_r²SCAN_eV": 0.04, "to_add_for_a_free_energy_eV": {"note": "Those two gases can't be in equilibrium together. In H₂, water sets a far lower potential for O, which wasn't calculated."}}, {"charge": "0", "starting_structures": "11, of which 8 gave electrons to the conduction band and 1 trapped their charge elsewhere in the film", "hydrogen_is": "H on metal", "hydrogen": [{"nearest_O_Å": 2.748, "its_metals": "Zn at 1.62 Å (3 O), Zn at 2.18 Å (3 O)", "Bader_charge_e": -0.46}], "trapped_electrons": {"of_the_highest_filled_level": "Zn with 3 O has 21% (and gains 0.32 e), Zn with 3 O has 15% (and gains 0.25 e)", "closest_of_those_metals": "Zn–Zn at 2.80 Å, against 2.88 in the perfect film"}, "from_the_chosen_site_Å": 0.54, "film's_change": {"furthest_move": "O by 2.05 Å", "move_over_0.5_Å": "1 O and 2 Zn", "bonds_broken": "1 In–O and 3 Zn–O", "bonds_made": "1 In–O and 2 Zn–O"}, "trapped_electrons'_Kohn–Sham_level_eV": {"r²SCAN": 0.18, "HSE06": -0.26, "DD-PBE0": -0.95, "HISS": -0.75, "HSE06, relaxed": -0.37}, "formation_energy_eV": {"r²SCAN": 5.83, "HSE06": 5.69, "DD-PBE0": 5.71, "HISS": 5.96, "HSE06, relaxed": 5.67}}, {"charge": "−1", "starting_structures": "112, of which 81 gave electrons to the conduction band, 4 trapped their charge elsewhere in the film and 4 went to another place or bonding", "hydrogen_is": "H on metal", "hydrogen": [{"nearest_O_Å": 2.675, "its_metals": "Zn at 1.68 Å (3 O), In at 2.07 Å (5 O)", "Bader_charge_e": -0.48}], "trapped_electrons": {"of_the_highest_filled_level": "In with 3 O has 22% (and gains 0.76 e), Zn with 3 O has 15% (and gains 0.34 e)", "closest_of_those_metals": "In–Zn at 2.62 Å, against 3.55 in the perfect film"}, "from_the_chosen_site_Å": 0.55, "film's_change": {"furthest_move": "O by 1.13 Å", "move_over_0.5_Å": "8 O and 1 Zn", "bonds_broken": "4 In–O and 3 Zn–O", "bonds_made": "2 In–O and 3 Zn–O"}, "atoms_within_3.5_Å_xyz": "H 0.00 0.00 0.00; Zn -0.18 0.79 1.47; In 1.93 -0.34 -0.69; Zn -2.52 -0.72 -0.42; O 0.16 2.60 0.59; In -0.17 2.28 -1.52; O -1.73 -2.00 0.76; O 0.81 -1.40 -2.32; O 1.78 1.63 -1.49; O 0.80 -0.42 2.69; Zn -0.56 -2.02 2.32; O 2.95 0.82 0.81; O 2.23 -2.37 -0.15; Ga -0.67 -0.66 -3.13; O -0.97 1.13 -2.96; O -1.59 1.10 2.70; O -2.37 -1.04 -2.35", "H's_wavenumbers_cm⁻¹": [1362, 819, 623], "trapped_electrons'_Kohn–Sham_level_eV": {"r²SCAN": -0.01, "HSE06": -0.56, "DD-PBE0": -1.25, "HISS": -1.04, "HSE06, relaxed": -0.67}, "formation_energy_eV": {"r²SCAN": 4.91, "HSE06": 4.53, "DD-PBE0": 4.22, "HISS": 4.49, "HSE06, relaxed": 4.47}, "of_which_the_images'_correction_in_r²SCAN_eV": 0.1, "to_add_for_a_free_energy_eV": {"note": "Those two gases can't be in equilibrium together. In H₂, water sets a far lower potential for O, which wasn't calculated."}}], "level_(+1/−1)_from_the_conduction_edge_eV": {"r²SCAN": 1.34, "HSE06": 1.16, "DD-PBE0": 0.85, "HISS": 0.9, "HSE06, relaxed": 1.11}, "stable_charge_at_the_conduction_edge,_before_any_hop": {"r²SCAN": "+1", "HSE06": "+1", "DD-PBE0": "+1", "HISS": "+1", "HSE06, relaxed": "+1"}, "those_methods_agree_on_it": true, "formation_energy_of_this_site's_vacancy_with_no_H,_before_any_settling_elsewhere,_by_charge_eV": {"+2": {"r²SCAN": 2.33, "HSE06": 2.43, "DD-PBE0": 3.09, "HISS": 3.32, "HSE06, relaxed": 2.52}, "0": {"r²SCAN": 3.84, "HSE06": 3.63, "DD-PBE0": 3.65, "HISS": 4.05, "HSE06, relaxed": 3.62}}, "energy_of_filling_it_from_H₂,_for_each_H,_with_electrons_at_the_conduction_edge_eV": {"from charge 0 to +1": {"r²SCAN": -1.6, "HSE06": -1.43, "DD-PBE0": -1.13, "HISS": -1.36, "HSE06, relaxed": -1.38}, "from charge +2 to +1": {"r²SCAN": -0.1, "HSE06": -0.23, "DD-PBE0": -0.57, "HISS": -0.63, "HSE06, relaxed": -0.27}}, "repeats": [{"method": "r²SCAN in VASP 6.6.1, with its usual PAW potentials (In_d, Ga_d, Zn, O and H), at 600 eV and at the same k-point and structures. Where a filled level lies within 0.5 eV of the conduction edge, the lower of a singlet and a triplet is taken. A charged cell's PBEsol start warns of BRMIX, as it begins from neutral atoms. The gases, the alignment, the gap and the edge are VASP's own, the last two from a run at Γ alone.", "cell's_gap_eV": 1.16, "formation_energy_by_charge_eV": {"+1": 2.34, "−1": 4.98}, "level_(+1/−1)_from_the_conduction_edge_eV": 1.32}], "notes": ["At charge +1, the film doesn't go back once the defect is undone, but in r²SCAN stays 0.09 eV over where it began.", "At charge 0, in r²SCAN, HSE06 and relaxed HSE06, the highest filled level lies over the conduction edge or within 0.6 eV of it, so in a larger cell the band may take its electrons.", "At charge 0, the form given is a separate and much higher structure, and not the lowest charge's form with one electron fewer, so no level is taken from it.", "At charge −1, in r²SCAN, the highest filled level lies over the conduction edge or within 0.3 eV of it, so in a larger cell the band may take its electrons.", "At charge −1, a start whose charge was trapped further off, and so doesn't count as this defect's, lay 0.2 eV lower in the search."], "note_on_the_runs": "A run of rough relaxations has up to four, with the time of all and the steps of the longest.", "run_times": ["rough r²SCAN relaxations of a search, in our DFT code, 27 runs (168 atoms): 57 to 848 s each on 8 vCPUs (AMD EPYC, Intel Xeon).", "relaxations with a learned potential, and not DFT (168 atoms): 7 s on one shared H100.", "rough r²SCAN relaxations of a search, in our DFT code, 49 runs (168 atoms): 206 to 4,015 s each on 4 vCPUs (AMD EPYC, AMD EPYC 9755, Intel Xeon).", "r²SCAN relaxation and single point, in our DFT code, 5 runs (168 atoms): 172 to 542 s each on 8 vCPUs (AMD EPYC, AMD EPYC 9755).", "single points in HSE06, DD-PBE0, HISS, with the search for lower states, in our DFT code, 2 runs (168 atoms): 37 to 44 s each on one H200.", "HSE06 relaxation and single point, in our DFT code, 2 runs (168 atoms): 21 to 25 s each on one H200.", "r²SCAN force constants by finite differences, in our DFT code, 3 runs (168 atoms): 171 to 309 s each on 8 vCPUs (AMD EPYC, AMD EPYC 9755).", "single points in HSE06, DD-PBE0, HISS, with the search for lower states, in our DFT code, 2 runs (168 atoms): 40 to 141 s each on one H100.", "HSE06 relaxation and single point, in our DFT code, 2 runs (168 atoms): 24 to 61 s each on one H100.", "the molecule O₂ in each method, in our DFT code (2 atoms): 43 s on one H200.", "the molecule H₂ in each method, in our DFT code (2 atoms): 44 s on one H200.", "rough r²SCAN relaxations of a search, in our DFT code (168 atoms): 12 s on one H200.", "r²SCAN relaxation and single point, in our DFT code (168 atoms): 15 s on one H200.", "single points in r²SCAN, HSE06, DD-PBE0, HISS, with the search for lower states, in our DFT code (168 atoms): 146 s on one H200.", "single points in HSE06, with the search for lower states, in our DFT code (168 atoms): 41 s on one H200."]}